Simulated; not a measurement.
{"formula": "Ba2Hf3Se8", "space_group": "C2/m", "property": "dielectric response", "method": {"name": "r²SCAN perturbation theory for the field, and r²SCAN+rVV10 finite displacements for the vibrations, at 0 K", "program": "dft", "known_error": "In our tests against measurements, in r²SCAN, electronic permittivities over 5, in transition metals' compounds, were typically 16% too high (12 crystals), and static ones under 20 in those compounds were 13% off (10, mostly measured at room temperature)."}, "notes": ["The indices and the reflectance, at normal incidence, hold well below the gap and above the vibrations, and the polarisability is by Clausius and Mossotti's relation. A single permittivity is a mean over directions, and the single index and the reflectance follow from the mean electronic permittivity. The principal indices are listed lowest first, and the birefringence is their spread.", "Tensors have x along a and y in the plane of a and b, and a Born tensor is that of the atom at its site's listed position, with a row for each direction of the field. An element's sites are numbered in the structure's order.", "The listed frequencies are harmonic, at Γ and transverse, with each degenerate set given once. Stability away from Γ wasn't calculated.", "The values leave out spin–orbit coupling.", "The remaining notes are on the crystal's structure and ground state.", "The gap in r²SCAN+rVV10 is typically 20 to 30% too narrow, by our tests.", "With spin–orbit coupling a gap in r²SCAN+rVV10 is usually too narrow, so it needn't be nearer the real one than the gap without."], "values": {"static_permittivity": 19.3, "electronic_permittivity": 6.6, "ionic_permittivity": 12.7, "refractive_index": 2.57, "principal_refractive_indices": [2.348, 2.645, 2.7], "birefringence": 0.352, "reflectance_below_the_gap": 0.193, "electronic_polarisability_Å3_per_formula_unit": 61.3, "static_permittivity_tensor": [[12.3, 0, -2.8], [0, 24.0, 0], [-2.8, 0, 21.5]], "electronic_permittivity_tensor": [[5.59, 0, -0.33], [0, 7.29, 0], [-0.33, 0, 6.92]], "born_charges_e": [{"site": "Ba", "mean": 2.91, "tensor": [[4.08, 0, 0.62], [0, 2.15, 0], [0.88, 0, 2.49]]}, {"site": "Hf1", "mean": 5.32, "tensor": [[3.91, 0, -2.27], [0, 4.98, 0], [-2.72, 0, 7.07]]}, {"site": "Hf2", "mean": 4.72, "tensor": [[2.26, 0, -0.08], [0, 6.86, 0], [0.07, 0, 5.02]]}, {"site": "Se1", "mean": -2.62, "tensor": [[-1.62, 0, 0.05], [0, -3.0, 0], [0.11, 0, -3.25]]}, {"site": "Se2", "mean": -2.56, "tensor": [[-2.35, 0, 0.55], [0, -4.16, 0], [0.5, 0, -1.18]]}, {"site": "Se3", "mean": -2.55, "tensor": [[-2.16, -0.67, 0], [-0.76, -2.17, 0.63], [-0.1, 0.42, -3.31]]}], "infrared_active_frequencies_cm-1": [50, 51, 69, 83, 87, 90, 109, 114, 116, 129, 138, 149, 160, 186, 188, 195, 205, 211], "permittivity_that_each_adds": [0.14, 0.01, 0.88, 1.14, 0.63, 2.14, 3.35, 0.57, 0.77, 0.63, 0.42, 0.2, 0.85, 0.3, 0.24, 0.0, 0.04, 0.36], "other_optical_frequencies_cm-1": [50, 62, 66, 75, 86, 91, 114, 122, 127, 135, 148, 153, 163, 181, 186, 186, 211, 215], "highest_polar_longitudinal_frequency_cm-1": 238}, "structure": {"cell": {"a": 15.482, "b": 7.836, "c": 6.819, "beta": 107.66}, "sites": [["Ba", "4i", 0.2588, 0, 0.8266], ["Hf", "2a", 0, 0, 0], ["Hf", "4h", 0, 0.2612, 0.5], ["Se", "4i", 0.1001, 0, 0.3955], ["Se", "4i", 0.3896, 0, 0.5417], ["Se", "8j", 0.0988, 0.238, 0.8941]], "relaxed_in": "r²SCAN+rVV10", "starting_structure": "a calculated one from the Alexandria database"}, "ground_state": {"method": "r²SCAN+rVV10", "program": "dft", "energy_above_hull_meV_per_atom": 75, "magnetic_order": "none"}, "notes_on_the_results": {"notes": ["Of the 12.7 that the ions add to the mean permittivity, 3.35 comes from the vibration at 109 cm⁻¹ (kinetic energy 61% Se and 38% Hf), 2.14 from that at 90 cm⁻¹ (58% Hf, 31% Se and 11% Ba) and 1.14 from that at 83 cm⁻¹ (62% Hf, 24% Se and 14% Ba). The lowest vibration that adds 0.1 or more is at 50 cm⁻¹ (51% Hf, 35% Se and 14% Ba), and adds 0.14. The polar vibrations' mean frequency, weighted by what each adds and taken over inverse squares, is 100 cm⁻¹.", "The lowest optical vibration's kinetic energy is 51% Hf, 35% Se and 14% Ba, and the highest one's 94% Se.", "The structure's symmetry forbids piezoelectricity."]}, "run_times": {"this_property": ["r²SCAN+rVV10 finite-difference Γ-point phonons with their ground state (13 atoms, 48 k-points): 5.4 min on 16 vCPUs (Intel Xeon).", "r²SCAN DFPT permittivity and Born charges with their ground state (13 atoms, 48 k-points, further k-points of its own for the field's response): 5.8 min on 16 vCPUs (Intel Xeon).", "Together these used 3.0 vCPU-hours."]}}